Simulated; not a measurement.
{"formula": "SrRh2Sn2", "space_group": "P4/nmm", "property": "plasma frequency and Fermi velocity", "method": {"name": "r²SCAN", "program": "The DFT code and BoltzTraP2 26.3.1", "known_error": "In our tests on 28 metals, its plasma frequencies missed the measured ones by 13% in the median and were mostly too high, most of all in the magnets Fe and FeSn, at 1.7 and 2.6 times the measured."}, "notes": ["BoltzTraP2 interpolated the bands from 234 irreducible k-points. The sums over the Fermi surface are at 300 K, without spin–orbit coupling. The plasma frequency is Drude's, unscreened. All electrons are taken to have one mean free path λ, which isn't calculated. Correlations that make electrons heavier are left out."], "values": {"plasma_frequency_eV": 3.64, "rms_fermi_velocity_1e5_m_per_s": 4.85, "resistivity_times_mean_free_path_1e-16_ohm_m2": 19.0, "lowest_plasma_frequency_eV": 2.35, "highest_plasma_frequency_eV": 4.14, "resistivity_times_mean_free_path_along_best_axis_1e-16_ohm_m2": 14.6, "resistivity_times_mean_free_path_along_worst_axis_1e-16_ohm_m2": 48.3}, "structure": {"origin_choice": 2, "cell": {"a": 4.538, "c": 10.761}, "sites": [["Sr", "2c", 0.25, 0.25, 0.2449], ["Rh", "2a", 0.75, 0.25, 0], ["Rh", "2c", 0.25, 0.25, 0.6299], ["Sn", "2b", 0.75, 0.25, 0.5], ["Sn", "2c", 0.25, 0.25, 0.8752]], "relaxed_in": "r²SCAN", "starting_structure": "a calculated one from the Open Quantum Materials Database"}, "ground_state": {"method": "r²SCAN", "program": "dft", "energy_above_hull_meV_per_atom": 0, "magnetic_order": "none"}, "notes_on_the_results": {"notes": ["The plasma frequency is 4.14 eV in the ab plane and 2.35 along c, with a root mean square of 3.64. On their own k-mesh, these sums have 0.48 states per eV and atom at the Fermi level.", "The resistivity times λ is 14.6 × 10⁻¹⁶ Ω m² in the ab plane and 48.3 along c, with a harmonic mean of 19.0."]}, "run_times": {"this_property": ["r²SCAN single point with band energies (10 atoms, 196 k-points, bands at 42 k-points): 20 s on 4 vCPUs (AMD EPYC).", "r²SCAN single point with band energies, 4 runs (10 atoms, 196 k-points): from 10 s (bands at 105 k-points) to 18 s (bands at 320 k-points) on 16 vCPUs (AMD EPYC), summing to 58 s.", "BoltzTraP2, band interpolation and Boltzmann transport, 3 runs (10 atoms, 11 bands): from 4 s (42 irreducible k-points) to 5 s (234 irreducible k-points) on 4 vCPUs (AMD EPYC), summing to 13 s.", "Together these used 18 vCPU-minutes."]}}